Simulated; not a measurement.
{"formula": "CrPt8Zn2", "space_group": "C2/m", "property": "relaxed structure and formation energy", "method": {"name": "r²SCAN", "program": "our DFT code", "known_error": "On magnetic metals in our tests, it missed measured formation enthalpies by 0.08 eV per atom and volumes by 2% on average. Its competing phases and elements may have used any of our builds. Put on one zero, their energies agreed within 0.13 meV per atom in nine of ten, but about one magnetic run in fifty ended in another state."}, "notes": ["A learned potential took the relaxation's first steps, and DFT finished it. No distortion of lower symmetry was looked for, except any that an order of spins or orbitals brings, so the crystal may be unstable against one.", "The values with spin–orbit coupling rest on a further run, with no atom moved and the spins started along c. All the others leave it out. In our tests on six compounds, our DFT code and VASP differed by 0.01 eV per atom on average in the coupling's effect on the formation energy.", "The hull is built from a list of measured and predicted phases of these elements, in the same method. Most of those were relaxed by a learned potential and then loosely by DFT, which in a few left the potential's cell as it was.", "In our tests the cohesive energies of 22 transition metals missed by 0.4 eV per atom on average, and a compound carries its elements' errors in proportion.", "The states at the Fermi level are averaged over about 0.1 eV.", "A label such as Pt1 counts that element's sites, in the structure's order.", "The formation energy is relative to antiferromagnetic bcc Cr, fcc Pt and hcp Zn.", "Our list of phases has no other structure of this formula, so none was compared.", "r²SCAN puts the magnetic metals Cr, Fe and Co too low in energy beside many of their compounds, so one that has been made can seem unstable, most of all where that element is among its competing phases. In our tests, the formation energies of CoSb, Co₂P, Zr₂Co, HfCo₂, FeGe, FeSi and Cr₃Si lay about 0.1 to 0.2 eV per atom above measured ones, but those of Pt's alloys with Cr or Fe (CrPt₃, FePt, FePt₃ and Fe₃Pt) lay about as far below.", "r²SCAN can give a metal moments that are too large, or that the real one lacks, and can choose the wrong order."], "values": {"formation_energy_eV_per_atom": -0.336, "energy_above_hull_meV_per_atom": 51, "cohesive_energy_eV_per_atom": 5.05, "band_gap_eV": 0.0, "states_at_fermi_level_per_eV_per_atom": 0.79, "unenhanced_sommerfeld_coefficient_mJ_per_K2_per_mol_of_atoms": 1.87, "density_g_per_cm3": 17.75, "volume_Å3_per_atom": 14.83, "magnetic_order": "antiferromagnetic", "kind_of_order_is_decided_in_this_method": true, "net_moment_μB_per_formula_unit": 0.0, "formation_energy_with_spin_orbit_eV_per_atom": -0.316, "band_gap_with_spin_orbit_eV": 0.0, "states_at_fermi_level_with_spin_orbit_per_eV_per_atom": 0.82, "dimensions_of_bonding": 3, "is_polar": false, "nearest_neighbours_Å": {"Pt–Zn": 2.65, "Cr–Pt": 2.7}, "neighbours": {"Cr": "12 Pt at 2.70 to 2.80 Å [cuboctahedron]", "Pt1": "3 Zn (2 at 2.71 and 1 at 2.72 Å), 8 Pt at 2.71 to 2.91 Å and 1 Cr at 2.73 Å [cuboctahedron]", "Pt2": "3 Zn (1 at 2.65 and 2 at 2.80 Å), 1 Cr at 2.70 Å and 8 Pt at 2.74 to 2.81 Å [cuboctahedron]", "Pt3": "3 Zn (1 at 2.70 and 2 at 2.72 Å), 7 Pt (2 at 2.71, 2 at 2.75 and 3 at 2.80 Å) and 2 Cr at 2.79 Å [cuboctahedron]", "Pt4": "1 Zn at 2.68 Å, 9 Pt at 2.73 to 2.81 Å and 2 Cr at 2.80 Å [cuboctahedron]", "Zn": "10 Pt at 2.65 to 2.80 Å and 2 Zn at 2.85 Å [cuboctahedron]"}, "shortest_distances_of_other_pairs_Å": {"Cr–Zn": 3.85, "Cr–Cr": 3.93}, "lowest_mixture_of_other_formulas": [{"formula": "CrPt6Zn", "space_group": "P4/mmm", "share_of_atoms": 0.727, "formation_energy_eV_per_atom": -0.361, "structure_is_from": "OQMD"}, {"formula": "Pt3Zn", "space_group": "Pm-3m", "share_of_atoms": 0.182, "formation_energy_eV_per_atom": -0.364, "structure_is_from": "the Materials Project"}, {"formula": "PtZn", "space_group": "P4/mmm", "share_of_atoms": 0.091, "formation_energy_eV_per_atom": -0.632, "structure_is_from": "the Materials Project"}], "energy_above_that_mixture_meV_per_atom": 51}, "structure": {"cell": {"a": 13.984, "b": 3.933, "c": 6.188, "beta": 106.57}, "sites": [["Cr", "2a", 0, 0, 0], ["Pt", "4i", 0.0957, 0, 0.4503], ["Pt", "4i", 0.1802, 0, 0.9206], ["Pt", "4i", 0.3605, 0, 0.8082], ["Pt", "4i", 0.4528, 0, 0.2745], ["Zn", "4i", 0.2749, 0, 0.3582]], "relaxed_in": "r²SCAN", "before_relaxation": {"source": "a calculated one from the Alexandria database", "space_group": "C2/m", "cell": {"a": 14.051, "b": 3.968, "c": 6.239, "beta": 106.57}, "sites": [["Cr", "2a", 0, 0, 0], ["Pt", "4i", 0.0953, 0, 0.4502], ["Pt", "4i", 0.1799, 0, 0.9185], ["Pt", "4i", 0.3625, 0, 0.8129], ["Pt", "4i", 0.4537, 0, 0.2734], ["Zn", "4i", 0.2747, 0, 0.3585]]}}, "run_times": {"relaxation_and_ground_state": ["The learned potential PET-OMat, first guess at the structure, which DFT may not use (11 atoms): 10 s on 4 vCPUs (AMD EPYC).", "Our DFT code, r²SCAN single point (11 atoms, 72 k-points, spin-polarised): 34 s on 4 vCPUs (Intel Xeon).", "Our DFT code, r²SCAN single point, 12 runs (spin-polarised): from 7 s (11 atoms, 288 k-points, light settings) to 2.0 min (22 atoms, 288 k-points) on 16 vCPUs, summing to 9.3 min.", "Our DFT code, r²SCAN relaxation, 2 runs (spin-polarised): 25 s (11 atoms, 240 k-points, 5 steps) and 66 s (22 atoms, 120 k-points, 4 steps) on 16 vCPUs (Intel Xeon).", "Our DFT code, r²SCAN single point with band energies (22 atoms, 288 k-points, bands at 370 k-points, spin-polarised): 5.0 min on 16 vCPUs (Intel Xeon).", "Our DFT code, r²SCAN single point with density of states (22 atoms, 60 k-points, 480-point k-mesh for the density of states, spin-polarised): 2.2 min on 16 vCPUs (Intel Xeon).", "Our DFT code, r²SCAN+SOC single point with density of states (22 atoms, 60 k-points, 480-point k-mesh for the density of states): 2.8 min on 16 vCPUs (AMD EPYC).", "Together these used 5.6 vCPU-hours."]}}